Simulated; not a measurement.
{"formula": "V3OF11", "space_group": "P1", "property": "orbital make-up of the electronic states", "method": {"name": "r²SCAN+U+rVV10 (U = 1 eV on V), with Löwdin's projections of the states", "program": "our DFT code", "known_error": "In our tests on eleven compounds of Cr to Ni, VASP's U, which acts on other orbitals than our DFT code's, gave the d states 1 to 9 points more of the valence edge, in one made the lowest empty state another band's, and moved the d states' centre up by up to 0.4 eV and the anion's p down by up to 0.6 in the five where those were compared, while another choice of orbitals often changes a share by 10 to 60% of itself."}, "notes": ["Our DFT code projects the states on free atoms' orbitals, made orthogonal by Löwdin's method, and our own script averages over energy, so counts and shares are approximate.", "A shell's centre is the mean energy of the middle 80% of its filled states, over all its element's atoms, and its marks are the means around their 10% and 90% points. Its count includes its share of the bonds, so a formally empty shell has one too.", "What a shell has below the lowest energy that is counted, as in the 2s bands of N, O and F, is left out, so its count can be short.", "Energies are from the valence-band top, and states are counted down to −12 eV. A shell may have gaps between its marks, so its centre is a mean and needn't be a level. Weight in a distant band can pull a mark far out, and the centre too.", "The U lowers the filled states of the shell that it acts on and raises the empty ones, so these figures depend on its size.", "The shares of the highest filled and the lowest empty state are means over any states that are degenerate with them. Those within 0.3 eV can differ, since a flatter band nearby can outweigh that state.", "The rest of the states lies in shells that aren't named, such as most elements' outer s, or in no orbital, as between the atoms. Most metals' empty p shells aren't projected on, so their neighbours' counts and shares take in part of that weight.", "The remaining notes are on the crystal's structure and ground state.", "In our tests on five chlorides and bromides, the gap in r²SCAN with a U was up to 1.5 eV too narrow. We have tested no fluoride, whose gap may be several eV too narrow.", "r²SCAN+U+rVV10 can choose the wrong magnetic order, or give one to a crystal that really has none.", "A U can give moments to a compound with one d electron that really has none, as it does the metal SrVO₃, and VO₂, whose ions really pair."], "caution": "The crystal's structure or ground state is in some doubt; see the notes after the results.", "values": {"filled_shells": {"V 3d": {"electrons_per_atom": 2.7, "centre_eV": -4.23, "lower_mark_eV": -6.1, "upper_mark_eV": -0.2}, "O 2p": {"electrons_per_atom": 4.5, "centre_eV": -3.47, "lower_mark_eV": -5.5, "upper_mark_eV": -1.9}, "F 2p": {"electrons_per_atom": 5.5, "centre_eV": -3.91, "lower_mark_eV": -5.8, "upper_mark_eV": -2.6}}, "shares_within_0.3_eV_of_the_valence_band_top_percent": {"V 3d": 74, "F 2p": 23, "O 2p": 2, "the rest": 2}, "shares_within_0.3_eV_of_the_conduction_band_bottom_percent": {"V 3d": 77, "F 2p": 21, "O 2p": 1, "the rest": 2}, "shares_of_the_highest_filled_state_percent": {"V 3d": 72, "F 2p": 23, "O 2p": 3, "the rest": 2}, "shares_of_the_lowest_empty_state_percent": {"V 3d": 78, "F 2p": 20, "O 2p": 1, "the rest": 1}, "other_spins_edge_below_the_valence_band_top_eV": 0.23, "other_spins_edge_above_the_conduction_band_bottom_eV": 0.09, "top_and_bottom_have_opposite_spins": false}, "structure": {"cell": {"a": 4.957, "b": 5.352, "c": 13.858, "alpha": 81.53, "beta": 89.96, "gamma": 89.55}, "sites": [["V", "1a", 0, 0, 0], ["V", "1a", 0.0012, 0.667, 0.667], ["V", "1a", 0.0185, 0.357, 0.3355], ["V", "1a", 0.486, 0.4697, 0.0065], ["V", "1a", 0.487, 0.1368, 0.6736], ["V", "1a", 0.5189, 0.8568, 0.3357], ["O", "1a", 0.3205, 0.2138, 0.0357], ["O", "1a", 0.3217, 0.8808, 0.7027], ["F", "1a", 0.1474, 0.0488, 0.8858], ["F", "1a", 0.1462, 0.377, 0.2184], ["F", "1a", 0.1486, 0.715, 0.5528], ["F", "1a", 0.2094, 0.0411, 0.3705], ["F", "1a", 0.2046, 0.3593, 0.7031], ["F", "1a", 0.2036, 0.6925, 0.0359], ["F", "1a", 0.3297, 0.545, 0.369], ["F", "1a", 0.4041, 0.8832, 0.2168], ["F", "1a", 0.4027, 0.5551, 0.8847], ["F", "1a", 0.4031, 0.2224, 0.5518], ["F", "1a", 0.6454, 0.1757, 0.7821], ["F", "1a", 0.6471, 0.837, 0.4525], ["F", "1a", 0.6449, 0.5081, 0.115], ["F", "1a", 0.7103, 0.1731, 0.3017], ["F", "1a", 0.7067, 0.4976, 0.634], ["F", "1a", 0.7057, 0.8307, 0.9667], ["F", "1a", 0.8064, 0.3222, 0.9663], ["F", "1a", 0.8077, 0.9894, 0.6336], ["F", "1a", 0.8296, 0.671, 0.3002], ["F", "1a", 0.9045, 0.3382, 0.4541], ["F", "1a", 0.9069, 1.0038, 0.12], ["F", "1a", 0.9094, 0.67, 0.7872]], "relaxed_in": "r²SCAN+U+rVV10 (U = 1 eV on V)", "starting_structure": "a calculated one from the Materials Project"}, "ground_state": {"method": "r²SCAN+U+rVV10", "program": "our DFT code", "energy_above_hull_meV_per_atom": 13, "magnetic_order": "ferrimagnetic", "kind_of_order_is_decided_in_this_method": false}, "notes_on_the_results": {"notes": ["The remaining notes are on the crystal's structure and ground state.", "Another structure of this formula, one from the Materials Project in space group Pc, lies 6 meV per atom below the crystal.", "The magnetic order is undecided, since the lowest states are too close to rank with confidence.", "The electrons with a U may settle in several states, and this is the lowest that a search found in this cell."]}, "run_times": {"this_property": ["Our DFT code, r²SCAN+U+rVV10 single point with density of states (30 atoms, 75 k-points, 484-point k-mesh for the density of states, spin-polarised): 13 min on 16 vCPUs (Intel Xeon)."]}}